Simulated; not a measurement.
{"subject": "A step of wet etching: the Si–N bond of Si(NHSiH₃)₂F–NHSiH₃, attacked in water by water, helped by NH₄⁺, with 3 further water molecules", "context": "The cluster is a free molecule that stands for one site of silicon nitride, with no lattice to hold it. The etchant is met in ammonium salts. Clusters and etchants are crossed systematically, so this needn't be a workable etch, and one step's rate isn't a film's etch rate.", "cluster_smiles": "F[Si:1](N[SiH3])(N[SiH3])[NH:2][SiH3]", "etchant_smiles": "[OH2:3].[NH4+]", "numbered_atoms": "1 is the centre, 2 leaves it, and 3 or an atom like it attacks. Protons on N, O, S and halogens are free to move, so the names are of the starting forms.", "total_charge": 1, "method": {"search": "A learned potential (OrbMol-v2), with a correction for the solvent that we fitted to DFT, searched at random for the complexes, intermediates and saddles, with protons passing directly or by way of the other molecules. It kept only paths on which the named etchant breaks the named bond, though a water may bind the centre too, and which leave the cluster's other bonds whole. So an attack by another of the molecules, on another bond or on a capping group may be faster. Most of that search ran on a quicker network that we taught to copy the potential, which then refined the lowest. All structures are closed shells, so no path by way of radicals, or of the solid's own electrons and holes, was searched.", "structures_and_vibrations": "B3LYP-D4 in PySCF, in a C-PCM continuum of water with SMD's radii (but at least 2 Å for metals), then converged the lowest candidates, followed each saddle downhill to both its ends by relaxations in short steps, and gave the vibrations, by differences of its forces. Its basis is def2-SVP on H to F, and def2-TZVP on heavier atoms without the main groups' f functions, with diffuse functions on N, chalcogens and halogens. Every structure, vibration and energy here is from DFT or beyond. ", "energies": "Final energies are single points by PySCF, in the def2-TZVPD basis with density fitting, in SMD's continuum of water at 25 °C, with SMD18's radii for Br and I and at least 2 Å for each metal. Elements past Kr have def2's scalar-relativistic core potentials, and there is no other relativity, no spin–orbit coupling and no counterpoise correction. The second continuum is C-PCM, with 1.2 times the van der Waals radii (1.32 Å for H, and at least 2.4 Å for metals) and no surface tensions. The values in a vacuum are on the same structures. There most ions with two or more negative charges don't bind their last electrons, which only the basis holds in. CCSD(T) is a composite estimate of its basis limit in a vacuum, with ωB97M-V's solvation energy added: Hartree–Fock in quadruple zeta, MP2's correlation extrapolated from triple and quadruple zeta (both by PySCF), and Psi4's DLPNO-CCSD(T) less its local MP2 in triple zeta, with its normal cut-offs, but for a tight one on pairs and looser ones on triples. The bases are jun-cc-pV(n+d)Z for H, B to F and Al to Cl, cc-pwCVnZ for the d block, and aug-cc-pwCVnZ less its highest diffuse shell for the heavier p block, with core potentials from Cu on. The d block's outer cores and the heavier p block's d shells are correlated, and other cores are frozen. On 14 small reactions of ours, the local approximation was 0.014 eV (0.6% of their mean size) from canonical CCSD(T) on average, and at most 0.04 eV (3%), and bound every complex a little too weakly.", "charges_and_bond_orders": "Charges, Wiberg's bond orders (both in intrinsic atomic orbitals) and frontier levels are ωB97M-V's in SMD. Atoms are numbered by their lines in that point's own structure, and angles are in degrees.", "free_energies": "A free energy adds to each method's energy the zero-point and thermal terms of a rigid rotor and harmonic oscillator, with Grimme's free-rotor entropy for soft modes, at 1 mol/L. Each state is the lowest arrangement that was found for it, with no symmetry number or entropy of conformers, so values are for one bond. Changes of conformer and of hydrogen bonds, the moves of protons away from an intermediate's centre or within the reactants' and products' complexes, and a metal's uptake of water are all taken to be fast.", "barriers_and_rates": "The barrier is the largest rise in free energy along the path, from the separate reactants, their complex, or any intermediate that is reached before that rise's top. B3LYP-D4, with estimated thermal terms, judges which minima off the path are so reached. But where such a minimum seemed deep enough to raise the barrier, and its way in lay within about 30 kJ/mol of that top, ωB97M-V at 25 °C settles it for all methods. Every method's barrier is along the path that is lowest by ωB97M-V, which needn't be its own lowest. Rates are Eyring's, with no tunnelling or recrossing. The continuum is that of pure water at 25 °C at every temperature, which is a rough stand-in for a hot or concentrated bath, and its own entropy is counted in the energy. Bringing molecules together costs a gas's entropy here, so a barrier from the separate reactants probably grows too fast with temperature, by roughly 15 kJ/mol in 100 K, and these rates give no reliable activation energy."}, "known_errors": "These calculations missed their check against measurements, in every method. On 31 measured rates of molecules in water, ωB97M-V's barriers are 13 kJ/mol (17%) off on average, which is over a hundredfold in rate. It orders 49 of 53 clearly different pairs of molecules' rates rightly, but its differences are about as far off as the measured ones are large. Against 19 etch rates of Si, Ge and their compounds, each taken as one site's barrier, it's 27 kJ/mol (30%) off, and orders only 16 of 21 clear pairs rightly, so it doesn't predict selectivities. Its 22 activation energies are 30 kJ/mol (51%) too low on average. No molecule tested an oxidation, fluoride's attack on Si, or any bond of Si or Ge but Si–O, and nothing tested HfO₂, ZrO₂, a low-k film or any III–V compound but AlN. For Si–N bonds, ωB97M-V's barriers are 38 kJ/mol (40%) too low on average against six etch rates of silicon nitride, and they wrongly make it faster than silica in dilute HF. Water's own path also runs in such a bath, so a barrier above water's doesn't mean that this etchant slows the step. In our own tests, three new searches in place of the one, with an earlier and less thorough way of following them up, moved 102 barriers by 4 kJ/mol (6%) on average, 13 of them by over 10, and by at most 26. Converging and vibrating the structures again in a triple-zeta basis on every atom moved 21 smaller cases' barriers by 1.2 kJ/mol (1.4%) on average, and by at most 4. The forces leave out the grid's response. Adding it, on a finer grid, moved 34 structures' free energies by 0.3 kJ/mol on average (0.4% of a typical barrier), and by at most 3.", "separate_reactants": {"about": "The zero of every level is the cluster alone at 1 mol/L, and the etchant together with its waters at 1 mol/L, each in the continuum. The etchant's waters are arranged as in a further search, for forms with fewer hydrogen bonds, whose softer vibrations lower the free energy. ", "cluster": {"centre": "Si2", "centre's_charge": 1.86, "centre's_neighbours": [{"atoms": "Si2–N7", "group": "NH(Si), which leaves", "length_ang": 1.703, "bond_order": 0.79, "charge": -1.2, "hydrogen_bonds_accepted": 0}, {"atoms": "Si2–F1", "group": "F", "length_ang": 1.627, "bond_order": 0.61, "charge": -0.59, "hydrogen_bonds_accepted": 0, "angle_from_the_leaving_atom": 109}, {"atoms": "Si2–N3", "group": "NH(Si)", "length_ang": 1.703, "bond_order": 0.79, "charge": -1.2, "hydrogen_bonds_accepted": 0, "angle_from_the_leaving_atom": 111}, {"atoms": "Si2–N5", "group": "NH(Si)", "length_ang": 1.704, "bond_order": 0.79, "charge": -1.2, "hydrogen_bonds_accepted": 0, "angle_from_the_leaving_atom": 110}], "highest_filled_eV": -10.02, "lowest_empty_eV": 0.86}, "etchant_with_its_waters": {"molecules": "NH₄⁺ + 4 H₂O", "highest_filled_eV": -11.827, "imaginary_modes_counted_as_real_per_cm": ["42i", "26i", "24i"]}}, "mechanism": "associative: the centre takes a new group, and the bond breaks afterwards", "lowest_path_found": [{"point": "the reactants' complex", "molecules": "Si₄H₁₂N₃F + NH₄⁺ + 4 H₂O", "free_energy_at_25_C_kJ_per_mol": {"ωB97M-V": 39.2, "PBE0-D3(BJ)": 31.1, "r²SCAN-D4": 29.6, "LC-ωPBE-D3(BJ)": 39.9, "ωB97M-V in C-PCM": 42.5}, "energy_without_thermal_terms_by_ωB97M-V_kJ_per_mol": -47.6, "centre": "Si2", "centre's_charge": 1.84, "centre's_neighbours": [{"atoms": "Si2–N7", "group": "NH(Si), which leaves", "length_ang": 1.715, "bond_order": 0.77, "charge": -1.18, "hydrogen_bonds_accepted": 1}, {"atoms": "Si2–F1", "group": "F", "length_ang": 1.633, "bond_order": 0.6, "charge": -0.58, "hydrogen_bonds_accepted": 1, "angle_from_the_leaving_atom": 108}, {"atoms": "Si2–N3", "group": "NH(Si)", "length_ang": 1.696, "bond_order": 0.8, "charge": -1.21, "hydrogen_bonds_accepted": 0, "angle_from_the_leaving_atom": 109}, {"atoms": "Si2–N5", "group": "NH(Si)", "length_ang": 1.703, "bond_order": 0.8, "charge": -1.19, "hydrogen_bonds_accepted": 0, "angle_from_the_leaving_atom": 113}]}, {"point": "saddle 1", "what": "Between the two ends of its descents, Si2–O12 forms.", "unstable_mode_per_cm": "42i", "that_mode_mostly_changes": ["Si2–O12"], "free_energy_at_25_C_kJ_per_mol": {"ωB97M-V": 64.7, "PBE0-D3(BJ)": 64.3, "r²SCAN-D4": 55.0, "LC-ωPBE-D3(BJ)": 69.9, "ωB97M-V in C-PCM": 76.1}, "energy_without_thermal_terms_by_ωB97M-V_kJ_per_mol": -29.9, "centre": "Si2", "centre's_charge": 1.82, "centre's_neighbours": [{"atoms": "Si2–N7", "group": "NH(Si), which leaves", "length_ang": 1.711, "bond_order": 0.78, "charge": -1.18, "hydrogen_bonds_accepted": 0}, {"atoms": "Si2–F1", "group": "F", "length_ang": 1.653, "bond_order": 0.55, "charge": -0.59, "hydrogen_bonds_accepted": 0, "angle_from_the_leaving_atom": 100}, {"atoms": "Si2–N3", "group": "NH(Si)", "length_ang": 1.712, "bond_order": 0.78, "charge": -1.19, "hydrogen_bonds_accepted": 0, "angle_from_the_leaving_atom": 119}, {"atoms": "Si2–N5", "group": "NH(Si)", "length_ang": 1.732, "bond_order": 0.74, "charge": -1.18, "hydrogen_bonds_accepted": 1, "angle_from_the_leaving_atom": 115}, {"atoms": "Si2–O12", "group": "OH₂", "length_ang": 2.575, "bond_order": 0.12, "charge": -0.74, "hydrogen_bonds_accepted": 1, "angle_from_the_leaving_atom": 80}]}, {"point": "intermediate 1", "what": "an adduct", "molecules": "Si₄H₁₄N₃OF + NH₄⁺ + 3 H₂O", "free_energy_at_25_C_kJ_per_mol": {"ωB97M-V": 52.7, "PBE0-D3(BJ)": 51.6, "r²SCAN-D4": 41.7, "LC-ωPBE-D3(BJ)": 52.6, "ωB97M-V in C-PCM": 63.3}, "energy_without_thermal_terms_by_ωB97M-V_kJ_per_mol": -44.5, "centre": "Si2", "centre's_charge": 1.77, "centre's_neighbours": [{"atoms": "Si2–N7", "group": "NH(Si), which leaves", "length_ang": 1.761, "bond_order": 0.7, "charge": -1.17, "hydrogen_bonds_accepted": 1}, {"atoms": "Si2–F1", "group": "F", "length_ang": 1.733, "bond_order": 0.45, "charge": -0.61, "hydrogen_bonds_accepted": 0, "angle_from_the_leaving_atom": 90}, {"atoms": "Si2–N3", "group": "NH(Si)", "length_ang": 1.732, "bond_order": 0.76, "charge": -1.18, "hydrogen_bonds_accepted": 0, "angle_from_the_leaving_atom": 120}, {"atoms": "Si2–N5", "group": "NH(Si)", "length_ang": 1.733, "bond_order": 0.75, "charge": -1.18, "hydrogen_bonds_accepted": 0, "angle_from_the_leaving_atom": 117}, {"atoms": "Si2–O11", "group": "OH₂", "length_ang": 1.925, "bond_order": 0.4, "charge": -0.72, "hydrogen_bonds_accepted": 0, "angle_from_the_leaving_atom": 90}]}, {"point": "saddle 2", "what": "Between the two ends of its descents, H29 moves from N10 to N7.", "unstable_mode_per_cm": "908i", "that_mode_mostly_changes": ["N10–H29", "N7–H29"], "free_energy_at_25_C_kJ_per_mol": {"ωB97M-V": 77.0, "PBE0-D3(BJ)": 70.4, "r²SCAN-D4": 58.9, "LC-ωPBE-D3(BJ)": 75.4, "ωB97M-V in C-PCM": 84.8}, "energy_without_thermal_terms_by_ωB97M-V_kJ_per_mol": -6.0, "note": "By ωB97M-V, with the thermal terms, it lies under a neighbouring minimum, and so is no barrier from that side.", "centre": "Si2", "centre's_charge": 1.79, "centre's_neighbours": [{"atoms": "Si2–N7", "group": "NH₂(Si), which leaves", "length_ang": 1.821, "bond_order": 0.58, "charge": -1.03, "hydrogen_bonds_accepted": 0}, {"atoms": "Si2–F1", "group": "F", "length_ang": 1.728, "bond_order": 0.45, "charge": -0.61, "hydrogen_bonds_accepted": 0, "angle_from_the_leaving_atom": 90}, {"atoms": "Si2–N3", "group": "NH(Si)", "length_ang": 1.721, "bond_order": 0.8, "charge": -1.17, "hydrogen_bonds_accepted": 0, "angle_from_the_leaving_atom": 117}, {"atoms": "Si2–N5", "group": "NH(Si)", "length_ang": 1.722, "bond_order": 0.79, "charge": -1.17, "hydrogen_bonds_accepted": 0, "angle_from_the_leaving_atom": 115}, {"atoms": "Si2–O11", "group": "OH₂", "length_ang": 1.895, "bond_order": 0.42, "charge": -0.72, "hydrogen_bonds_accepted": 0, "angle_from_the_leaving_atom": 89}], "other_changing_bonds": [{"atoms": "N7–H29", "length_ang": 1.235, "bond_order": 0.49}, {"atoms": "N10–H29", "length_ang": 1.386, "bond_order": 0.36}], "other_imaginary_modes_counted_as_real_per_cm": ["13i"]}, {"point": "intermediate 2", "what": "an adduct", "molecules": "Si₄H₁₅N₃OF⁺ + NH₃ + 3 H₂O", "free_energy_at_25_C_kJ_per_mol": {"ωB97M-V": 77.8, "PBE0-D3(BJ)": 75.4, "r²SCAN-D4": 63.9, "LC-ωPBE-D3(BJ)": 79.2, "ωB97M-V in C-PCM": 90.3}, "energy_without_thermal_terms_by_ωB97M-V_kJ_per_mol": -23.0, "note": "It's the same molecule as intermediate 3, but for its conformer and any protons away from the centre, with a like group named as the one that leaves. So no saddle need be crossed between them.", "centre": "Si2", "centre's_charge": 1.79, "centre's_neighbours": [{"atoms": "Si2–N7", "group": "NH₂(Si), which leaves", "length_ang": 1.884, "bond_order": 0.51, "charge": -0.93, "hydrogen_bonds_accepted": 0}, {"atoms": "Si2–F1", "group": "F", "length_ang": 1.713, "bond_order": 0.47, "charge": -0.62, "hydrogen_bonds_accepted": 0, "angle_from_the_leaving_atom": 87}, {"atoms": "Si2–N3", "group": "NH(Si)", "length_ang": 1.714, "bond_order": 0.82, "charge": -1.17, "hydrogen_bonds_accepted": 0, "angle_from_the_leaving_atom": 115}, {"atoms": "Si2–N5", "group": "NH(Si)", "length_ang": 1.715, "bond_order": 0.8, "charge": -1.17, "hydrogen_bonds_accepted": 0, "angle_from_the_leaving_atom": 113}, {"atoms": "Si2–O13", "group": "OH₂", "length_ang": 1.862, "bond_order": 0.44, "charge": -0.72, "hydrogen_bonds_accepted": 0, "angle_from_the_leaving_atom": 89}]}, {"point": "intermediate 3", "what": "an adduct", "molecules": "Si₄H₁₅N₃OF⁺ + NH₃ + 3 H₂O", "free_energy_at_25_C_kJ_per_mol": {"ωB97M-V": 78.5, "PBE0-D3(BJ)": 74.3, "r²SCAN-D4": 65.2, "LC-ωPBE-D3(BJ)": 77.2, "ωB97M-V in C-PCM": 90.5}, "energy_without_thermal_terms_by_ωB97M-V_kJ_per_mol": -17.7, "note": "It's the same molecule as intermediate 2, but for its conformer and any protons away from the centre, with a like group named as the one that leaves. So no saddle need be crossed between them.", "centre": "Si2", "centre's_charge": 1.79, "centre's_neighbours": [{"atoms": "Si2–N7", "group": "NH(Si), which leaves", "length_ang": 1.714, "bond_order": 0.81, "charge": -1.17, "hydrogen_bonds_accepted": 0}, {"atoms": "Si2–F1", "group": "F", "length_ang": 1.723, "bond_order": 0.46, "charge": -0.6, "hydrogen_bonds_accepted": 0, "angle_from_the_leaving_atom": 91}, {"atoms": "Si2–N3", "group": "NH(Si)", "length_ang": 1.713, "bond_order": 0.81, "charge": -1.17, "hydrogen_bonds_accepted": 0, "angle_from_the_leaving_atom": 131}, {"atoms": "Si2–N5", "group": "NH₂(Si)", "length_ang": 1.876, "bond_order": 0.52, "charge": -0.95, "hydrogen_bonds_accepted": 0, "angle_from_the_leaving_atom": 114}, {"atoms": "Si2–O11", "group": "OH₂", "length_ang": 1.863, "bond_order": 0.45, "charge": -0.72, "hydrogen_bonds_accepted": 0, "angle_from_the_leaving_atom": 90}]}, {"point": "saddle 3", "what": "Between the two ends of its descents, H33 moves from O11 to O12 and H35 moves from O12 to N10.", "unstable_mode_per_cm": "753i", "that_mode_mostly_changes": ["O11–H33", "O12–H33"], "free_energy_at_25_C_kJ_per_mol": {"ωB97M-V": 72.5, "PBE0-D3(BJ)": 63.5, "r²SCAN-D4": 51.0, "LC-ωPBE-D3(BJ)": 67.6, "ωB97M-V in C-PCM": 82.8}, "energy_without_thermal_terms_by_ωB97M-V_kJ_per_mol": -10.6, "note": "By ωB97M-V, with the thermal terms, it lies under a neighbouring minimum, and so is no barrier from that side.", "centre": "Si2", "centre's_charge": 1.79, "centre's_neighbours": [{"atoms": "Si2–N7", "group": "NH(Si), which leaves", "length_ang": 1.722, "bond_order": 0.8, "charge": -1.17, "hydrogen_bonds_accepted": 0}, {"atoms": "Si2–F1", "group": "F", "length_ang": 1.748, "bond_order": 0.43, "charge": -0.61, "hydrogen_bonds_accepted": 0, "angle_from_the_leaving_atom": 89}, {"atoms": "Si2–N3", "group": "NH(Si)", "length_ang": 1.72, "bond_order": 0.8, "charge": -1.17, "hydrogen_bonds_accepted": 0, "angle_from_the_leaving_atom": 130}, {"atoms": "Si2–N5", "group": "NH₂(Si)", "length_ang": 1.887, "bond_order": 0.5, "charge": -0.95, "hydrogen_bonds_accepted": 0, "angle_from_the_leaving_atom": 114}, {"atoms": "Si2–O11", "group": "OH", "length_ang": 1.797, "bond_order": 0.52, "charge": -0.8, "hydrogen_bonds_accepted": 1, "angle_from_the_leaving_atom": 93}], "other_changing_bonds": [{"atoms": "N10–H35", "length_ang": 1.477, "bond_order": 0.29}, {"atoms": "O11–H33", "length_ang": 1.212, "bond_order": 0.41}, {"atoms": "O12–H33", "length_ang": 1.201, "bond_order": 0.43}, {"atoms": "O12–H35", "length_ang": 1.09, "bond_order": 0.56}], "other_imaginary_modes_counted_as_real_per_cm": ["14i"]}, {"point": "intermediate 4", "what": "an adduct", "molecules": "Si₄H₁₄N₃OF + NH₄⁺ + 3 H₂O", "free_energy_at_25_C_kJ_per_mol": {"ωB97M-V": 25.8, "PBE0-D3(BJ)": 25.1, "r²SCAN-D4": 14.5, "LC-ωPBE-D3(BJ)": 28.2, "ωB97M-V in C-PCM": 31.1}, "energy_without_thermal_terms_by_ωB97M-V_kJ_per_mol": -80.1, "note": "It's the same molecule as intermediate 5, but for its conformer and any protons away from the centre, with a like group named as the one that leaves. So no saddle need be crossed between them.", "centre": "Si2", "centre's_charge": 1.79, "centre's_neighbours": [{"atoms": "Si2–N7", "group": "NH(Si), which leaves", "length_ang": 1.731, "bond_order": 0.76, "charge": -1.18, "hydrogen_bonds_accepted": 0}, {"atoms": "Si2–F1", "group": "F", "length_ang": 1.729, "bond_order": 0.47, "charge": -0.62, "hydrogen_bonds_accepted": 0, "angle_from_the_leaving_atom": 91}, {"atoms": "Si2–N3", "group": "NH₂(Si)", "length_ang": 2.006, "bond_order": 0.42, "charge": -0.94, "hydrogen_bonds_accepted": 0, "angle_from_the_leaving_atom": 91}, {"atoms": "Si2–N5", "group": "NH(Si)", "length_ang": 1.732, "bond_order": 0.76, "charge": -1.18, "hydrogen_bonds_accepted": 0, "angle_from_the_leaving_atom": 123}, {"atoms": "Si2–O9", "group": "OH", "length_ang": 1.697, "bond_order": 0.65, "charge": -0.86, "hydrogen_bonds_accepted": 1, "angle_from_the_leaving_atom": 119}]}, {"point": "intermediate 5", "what": "an adduct", "molecules": "Si₄H₁₄N₃OF + NH₄⁺ + 3 H₂O", "free_energy_at_25_C_kJ_per_mol": {"ωB97M-V": 26.3, "PBE0-D3(BJ)": 25.8, "r²SCAN-D4": 15.6, "LC-ωPBE-D3(BJ)": 27.5, "ωB97M-V in C-PCM": 35.5}, "energy_without_thermal_terms_by_ωB97M-V_kJ_per_mol": -80.3, "note": "It's the same molecule as intermediate 4, but for its conformer and any protons away from the centre, with a like group named as the one that leaves. So no saddle need be crossed between them.", "centre": "Si2", "centre's_charge": 1.78, "centre's_neighbours": [{"atoms": "Si2–N7", "group": "NH₂(Si), which leaves", "length_ang": 1.981, "bond_order": 0.44, "charge": -0.94, "hydrogen_bonds_accepted": 0}, {"atoms": "Si2–F1", "group": "F", "length_ang": 1.752, "bond_order": 0.44, "charge": -0.6, "hydrogen_bonds_accepted": 1, "angle_from_the_leaving_atom": 177}, {"atoms": "Si2–N3", "group": "NH(Si)", "length_ang": 1.748, "bond_order": 0.73, "charge": -1.17, "hydrogen_bonds_accepted": 1, "angle_from_the_leaving_atom": 92}, {"atoms": "Si2–N5", "group": "NH(Si)", "length_ang": 1.727, "bond_order": 0.78, "charge": -1.18, "hydrogen_bonds_accepted": 0, "angle_from_the_leaving_atom": 92}, {"atoms": "Si2–O12", "group": "OH", "length_ang": 1.689, "bond_order": 0.67, "charge": -0.86, "hydrogen_bonds_accepted": 1, "angle_from_the_leaving_atom": 86}]}, {"point": "saddle 4", "what": "Between the two ends of its descents, Si2–N7 breaks.", "unstable_mode_per_cm": "94i", "that_mode_mostly_changes": ["Si2–N7"], "free_energy_at_25_C_kJ_per_mol": {"ωB97M-V": 32.8, "PBE0-D3(BJ)": 30.3, "r²SCAN-D4": 19.4, "LC-ωPBE-D3(BJ)": 38.1, "ωB97M-V in C-PCM": 40.4}, "energy_without_thermal_terms_by_ωB97M-V_kJ_per_mol": -63.5, "centre": "Si2", "centre's_charge": 1.84, "centre's_neighbours": [{"atoms": "Si2–N7", "group": "NH₂(Si), which leaves", "length_ang": 2.585, "bond_order": 0.16, "charge": -0.99, "hydrogen_bonds_accepted": 0}, {"atoms": "Si2–F1", "group": "F", "length_ang": 1.659, "bond_order": 0.54, "charge": -0.6, "hydrogen_bonds_accepted": 0, "angle_from_the_leaving_atom": 179}, {"atoms": "Si2–N3", "group": "NH(Si)", "length_ang": 1.734, "bond_order": 0.74, "charge": -1.16, "hydrogen_bonds_accepted": 1, "angle_from_the_leaving_atom": 82}, {"atoms": "Si2–N5", "group": "NH(Si)", "length_ang": 1.709, "bond_order": 0.79, "charge": -1.18, "hydrogen_bonds_accepted": 0, "angle_from_the_leaving_atom": 83}, {"atoms": "Si2–O9", "group": "OH", "length_ang": 1.639, "bond_order": 0.76, "charge": -0.89, "hydrogen_bonds_accepted": 1, "angle_from_the_leaving_atom": 82}]}, {"point": "the products' complex", "molecules": "Si₃H₁₁N₂O₂F + SiH₅N + NH₄⁺ + 2 H₂O", "free_energy_at_25_C_kJ_per_mol": {"ωB97M-V": -4.1, "PBE0-D3(BJ)": -5.1, "r²SCAN-D4": -19.8, "LC-ωPBE-D3(BJ)": -1.2, "ωB97M-V in C-PCM": -2.7}, "energy_without_thermal_terms_by_ωB97M-V_kJ_per_mol": -106.3, "centre": "Si2", "centre's_charge": 1.84, "centre's_neighbours": [{"atoms": "Si2–N7", "group": "NH₂(Si), which leaves", "length_ang": 3.881, "bond_order": 0, "charge": -1.0, "hydrogen_bonds_accepted": 1}, {"atoms": "Si2–F1", "group": "F", "length_ang": 1.716, "bond_order": 0.49, "charge": -0.63, "hydrogen_bonds_accepted": 0}, {"atoms": "Si2–N3", "group": "NH₂(Si)", "length_ang": 2.002, "bond_order": 0.41, "charge": -0.94, "hydrogen_bonds_accepted": 0}, {"atoms": "Si2–N5", "group": "NH(Si)", "length_ang": 1.726, "bond_order": 0.77, "charge": -1.18, "hydrogen_bonds_accepted": 0}, {"atoms": "Si2–O9", "group": "OH", "length_ang": 1.691, "bond_order": 0.66, "charge": -0.88, "hydrogen_bonds_accepted": 1}, {"atoms": "Si2–O13", "group": "OH", "length_ang": 1.662, "bond_order": 0.72, "charge": -0.89, "hydrogen_bonds_accepted": 1}]}], "barrier": {"at_25_C_kJ_per_mol": {"ωB97M-V": 77.8, "PBE0-D3(BJ)": 74.3, "r²SCAN-D4": 63.9, "LC-ωPBE-D3(BJ)": 77.2, "ωB97M-V in C-PCM": 90.3}, "range_over_the_methods_kJ_per_mol": 26.4, "that_range_as_percent_of_ωB97M-V's_barrier": 34, "by_ωB97M-V_it_runs": "from the separate reactants to intermediate 2", "its_parts_by_ωB97M-V_kJ_per_mol": {"energy_in_a_vacuum": -32.6, "the_continuum": 9.6, "zero_point_energy": 26.8, "thermal_enthalpy": -13.8, "minus_T_times_entropy": 87.8}, "the_same_rise_by_the_structures'_B3LYP-D4_kJ_per_mol": 88.5}, "rates": [{"celsius": 25, "barrier_by_ωB97M-V_kJ_per_mol": 77.8, "log10_of_the_rate_per_second_with_1_mol_per_L_of_etchant": {"ωB97M-V": -0.8, "PBE0-D3(BJ)": -0.2, "r²SCAN-D4": 1.6, "LC-ωPBE-D3(BJ)": -0.7, "ωB97M-V in C-PCM": -3.0}, "log10_of_the_dilute_rate_constant_from_the_separate_reactants_by_ωB97M-V_L_per_mol_s": -0.8}, {"celsius": 80, "barrier_by_ωB97M-V_kJ_per_mol": 92.9, "log10_of_the_rate_per_second_with_1_mol_per_L_of_etchant": {"ωB97M-V": -0.9, "PBE0-D3(BJ)": -0.3, "r²SCAN-D4": 1.2, "LC-ωPBE-D3(BJ)": -0.7, "ωB97M-V in C-PCM": -2.7}}], "another_path": {"mechanism": "associative: the centre takes a new group, and the bond breaks afterwards", "points": ["the reactants' complex", "saddle 1", "intermediate 1", {"point": "saddle 5", "what": "Between the two ends of its descents, H32 moves from O11 to O13.", "unstable_mode_per_cm": "306i", "that_mode_mostly_changes": ["O11–H32", "O13–H32"], "free_energy_at_25_C_kJ_per_mol": {"ωB97M-V": 70.6, "PBE0-D3(BJ)": 66.6, "r²SCAN-D4": 51.1, "LC-ωPBE-D3(BJ)": 69.2, "ωB97M-V in C-PCM": 84.0}, "energy_without_thermal_terms_by_ωB97M-V_kJ_per_mol": -19.8, "note": "By ωB97M-V, with the thermal terms, it lies under a neighbouring minimum, and so is no barrier from that side.", "centre": "Si2", "centre's_charge": 1.77, "centre's_neighbours": [{"atoms": "Si2–N7", "group": "NH(Si), which leaves", "length_ang": 1.739, "bond_order": 0.74, "charge": -1.18, "hydrogen_bonds_accepted": 0}, {"atoms": "Si2–F1", "group": "F", "length_ang": 1.817, "bond_order": 0.37, "charge": -0.6, "hydrogen_bonds_accepted": 1, "angle_from_the_leaving_atom": 87}, {"atoms": "Si2–N3", "group": "NH(Si)", "length_ang": 1.737, "bond_order": 0.76, "charge": -1.18, "hydrogen_bonds_accepted": 0, "angle_from_the_leaving_atom": 121}, {"atoms": "Si2–N5", "group": "NH(Si)", "length_ang": 1.761, "bond_order": 0.7, "charge": -1.17, "hydrogen_bonds_accepted": 1, "angle_from_the_leaving_atom": 118}, {"atoms": "Si2–O11", "group": "OH", "length_ang": 1.822, "bond_order": 0.49, "charge": -0.81, "hydrogen_bonds_accepted": 1, "angle_from_the_leaving_atom": 93}], "other_changing_bonds": [{"atoms": "O11–H32", "length_ang": 1.296, "bond_order": 0.35}, {"atoms": "O13–H32", "length_ang": 1.14, "bond_order": 0.49}]}, {"point": "intermediate 6", "what": "an adduct", "molecules": "Si₄H₁₃N₃OF⁻ + NH₄⁺ + H₃O⁺ + 2 H₂O", "free_energy_at_25_C_kJ_per_mol": {"ωB97M-V": 73.7, "PBE0-D3(BJ)": 70.1, "r²SCAN-D4": 54.7, "LC-ωPBE-D3(BJ)": 72.8, "ωB97M-V in C-PCM": 87.9}, "energy_without_thermal_terms_by_ωB97M-V_kJ_per_mol": -19.4, "centre": "Si2", "centre's_charge": 1.76, "centre's_neighbours": [{"atoms": "Si2–N7", "group": "NH(Si), which leaves", "length_ang": 1.741, "bond_order": 0.74, "charge": -1.18, "hydrogen_bonds_accepted": 0}, {"atoms": "Si2–F1", "group": "F", "length_ang": 1.835, "bond_order": 0.36, "charge": -0.6, "hydrogen_bonds_accepted": 1, "angle_from_the_leaving_atom": 87}, {"atoms": "Si2–N3", "group": "NH(Si)", "length_ang": 1.739, "bond_order": 0.75, "charge": -1.18, "hydrogen_bonds_accepted": 0, "angle_from_the_leaving_atom": 121}, {"atoms": "Si2–N5", "group": "NH(Si)", "length_ang": 1.764, "bond_order": 0.69, "charge": -1.16, "hydrogen_bonds_accepted": 1, "angle_from_the_leaving_atom": 118}, {"atoms": "Si2–O11", "group": "OH", "length_ang": 1.801, "bond_order": 0.52, "charge": -0.84, "hydrogen_bonds_accepted": 1, "angle_from_the_leaving_atom": 94}], "imaginary_modes_counted_as_real_per_cm": ["17i"]}, {"point": "saddle 6", "what": "Between the two ends of its descents, H27 moves from O9 to N5.", "unstable_mode_per_cm": "419i", "that_mode_mostly_changes": ["N5–H27", "O9–H27"], "free_energy_at_25_C_kJ_per_mol": {"ωB97M-V": 81.5, "PBE0-D3(BJ)": 73.5, "r²SCAN-D4": 58.1, "LC-ωPBE-D3(BJ)": 78.7, "ωB97M-V in C-PCM": 90.1}, "energy_without_thermal_terms_by_ωB97M-V_kJ_per_mol": -11.4, "centre": "Si2", "centre's_charge": 1.77, "centre's_neighbours": [{"atoms": "Si2–N7", "group": "NH(Si), which leaves", "length_ang": 1.738, "bond_order": 0.76, "charge": -1.18, "hydrogen_bonds_accepted": 0}, {"atoms": "Si2–F1", "group": "F", "length_ang": 1.774, "bond_order": 0.41, "charge": -0.62, "hydrogen_bonds_accepted": 0, "angle_from_the_leaving_atom": 88}, {"atoms": "Si2–N3", "group": "NH(Si)", "length_ang": 1.738, "bond_order": 0.76, "charge": -1.17, "hydrogen_bonds_accepted": 0, "angle_from_the_leaving_atom": 124}, {"atoms": "Si2–N5", "group": "NH(Si)", "length_ang": 1.807, "bond_order": 0.61, "charge": -1.09, "hydrogen_bonds_accepted": 1, "angle_from_the_leaving_atom": 117}, {"atoms": "Si2–O11", "group": "OH", "length_ang": 1.802, "bond_order": 0.52, "charge": -0.85, "hydrogen_bonds_accepted": 2, "angle_from_the_leaving_atom": 93}], "other_changing_bonds": [{"atoms": "N5–H27", "length_ang": 1.43, "bond_order": 0.31}, {"atoms": "O9–H27", "length_ang": 1.125, "bond_order": 0.52}], "other_imaginary_modes_counted_as_real_per_cm": ["58i"]}, "intermediate 4", "intermediate 5", "saddle 4", "the products' complex"], "barrier_at_25_C_kJ_per_mol": {"ωB97M-V": 81.5, "PBE0-D3(BJ)": 73.5, "r²SCAN-D4": 58.1, "LC-ωPBE-D3(BJ)": 78.7, "ωB97M-V in C-PCM": 90.1}}, "net_reaction": {"about": "That bond's reaction with the neutral reagent, between separate molecules in the continuum with no explicit water, each at 1 mol/L but for water, which is pure. Against eight measured equilibria, ωB97M-V's net reactions are 28 kJ/mol (109%) too favourable for the four in which HF replaces a borate's OH, and 6 (47%) off on average for the rest.", "smiles": "F[Si](N[SiH3])(N[SiH3])N[SiH3] + O >> N[SiH3] + O[Si](F)(N[SiH3])N[SiH3]", "free_energy_at_25_C_kJ_per_mol": {"ωB97M-V": -34.7, "PBE0-D3(BJ)": -30.3, "r²SCAN-D4": -37.9, "LC-ωPBE-D3(BJ)": -27.7, "CCSD(T)": -34.3, "ωB97M-V in C-PCM": -39.2}, "energy_without_thermal_terms_by_ωB97M-V_kJ_per_mol": -17.3}, "other_saddles_or_held_points": {"about": "These are the structures' own B3LYP-D4 energies, with no thermal terms, above the reactants' complex. None is on the paths above.", "list": [{"between": ["intermediate 4", "intermediate 1"], "is_a_saddle": true, "energy_kJ_per_mol": 45.5, "changing_bonds_ang": ["N–H 1.77", "O–H 1.26", "O–H 1.50", "O–H 1.17", "O–H 1.04"]}, {"between": ["intermediate 5", "intermediate 2"], "is_a_saddle": true, "energy_kJ_per_mol": 47.5, "changing_bonds_ang": ["N–H 1.33", "O–H 1.18", "O–H 1.29", "O–H 1.14"]}, {"between": ["intermediate 3", "intermediate 1"], "is_a_saddle": true, "energy_kJ_per_mol": 49.6, "changing_bonds_ang": ["N–H 1.23", "N–H 1.39"]}]}, "starts_in_the_search": 10140, "series": ["SiF–NHSiH₃, with F or NHSiH₃ on the centre, in which what changes is the number of NHSiH₃ groups on the centre", "Si(NHSiH₃)₂F–NHSiH₃ with each etchant"], "structures_ang": {"the separate cluster": ["F 2.335 0.497 1.567", "Si 1.005 0.212 0.675", "N 0.763 -1.472 0.594", "Si -0.725 -2.318 0.884", "N 1.253 0.856 -0.883", "Si 0.947 0.055 -2.392", "N -0.323 0.971 1.425", "Si -1.495 1.994 0.653", "H 1.566 -2.056 0.354", "H -1.124 -2.294 2.315", "H -0.524 -3.727 0.468", "H -1.836 -1.725 0.099", "H 1.613 1.810 -0.951", "H 1.922 -1.033 -2.667", "H 1.054 1.072 -3.465", "H -0.410 -0.544 -2.410", "H -0.460 0.817 2.426", "H -0.924 3.302 0.241", "H -2.584 2.236 1.629", "H -2.053 1.347 -0.560"], "the reactants' complex": ["F -0.560 0.861 -1.668", "Si -0.779 1.117 -0.070", "N -0.758 -0.377 0.732", "Si -2.035 -1.054 1.689", "N -2.289 1.891 0.069", "Si -2.828 3.064 1.230", "N 0.532 2.073 0.484", "Si 1.354 1.827 2.011", "O 2.778 1.494 -1.379", "N 0.040 -1.866 -2.660", "O 2.624 -1.183 -1.747", "O -0.329 -3.863 -0.692", "O 1.541 -2.267 0.517", "H 0.081 -0.969 0.657", "H -1.501 -2.276 2.337", "H -2.492 -0.104 2.734", "H -3.223 -1.426 0.877", "H -2.989 1.612 -0.622", "H -4.162 2.683 1.755", "H -1.844 3.101 2.335", "H -2.941 4.425 0.644", "H 0.551 3.040 0.151", "H 2.174 0.595 1.952", "H 0.414 1.709 3.152", "H 2.232 3.002 2.219", "H 2.623 2.003 -2.190", "H 2.008 1.698 -0.805", "H -0.250 -2.622 -1.998", "H 1.037 -1.621 -2.461", "H -0.063 -2.185 -3.628", "H -0.535 -1.029 -2.511", "H 3.447 -1.511 -2.138", "H 2.731 -0.199 -1.655", "H -1.152 -3.889 -0.180", "H 0.323 -3.394 -0.118", "H 2.060 -1.904 -0.241", "H 2.180 -2.458 1.219"], "saddle 1": ["F 0.864 2.408 0.703", "Si 0.167 1.198 -0.182", "N -1.141 2.073 -0.854", "Si -1.534 3.742 -0.613", "N 1.495 0.814 -1.224", "Si 2.796 1.915 -1.599", "N -0.138 0.069 1.066", "Si 0.018 0.314 2.771", "O -1.716 -3.148 1.458", "N 2.543 -1.615 0.208", "O -3.122 -1.366 -0.172", "O -0.897 -0.709 -1.547", "O 0.281 -3.045 -0.532", "H -1.783 1.553 -1.449", "H -0.442 4.648 -1.054", "H -1.819 4.060 0.811", "H -2.749 4.029 -1.416", "H 1.257 0.194 -2.000", "H 2.321 3.258 -2.021", "H 3.575 1.312 -2.708", "H 3.676 2.090 -0.419", "H -0.502 -0.843 0.801", "H -0.745 1.497 3.245", "H -0.514 -0.903 3.435", "H 1.431 0.503 3.193", "H -1.487 -2.794 2.333", "H -2.133 -4.006 1.636", "H 2.329 -0.694 -0.232", "H 3.399 -2.006 -0.197", "H 2.671 -1.495 1.218", "H -2.712 -2.024 0.436", "H -1.790 -0.924 -1.165", "H -3.829 -1.848 -0.627", "H -0.098 -2.290 -1.036", "H -1.041 -0.549 -2.492", "H 1.724 -2.252 0.017", "H -0.354 -3.167 0.206"], "intermediate 1": ["F 0.453 0.051 2.150", "Si -0.360 0.477 0.680", "N -1.523 1.416 1.556", "Si -1.543 1.709 3.256", "N 1.093 1.162 0.032", "Si 2.624 1.267 0.818", "N -0.667 -1.225 0.350", "Si -0.723 -2.453 1.580", "O -3.855 0.388 -0.953", "N 1.847 -1.915 -1.051", "O -1.263 0.962 -0.950", "O -0.271 0.067 -3.200", "O 2.489 0.087 -2.984", "H -2.224 1.925 1.023", "H -2.696 2.611 3.527", "H -1.731 0.480 4.068", "H -0.318 2.385 3.761", "H 1.038 1.626 -0.872", "H 3.551 1.949 -0.126", "H 3.203 -0.066 1.132", "H 2.606 2.050 2.082", "H -1.298 -1.413 -0.429", "H -1.507 -2.071 2.781", "H -1.368 -3.647 0.971", "H 0.639 -2.843 2.021", "H -4.410 1.124 -1.256", "H -4.148 0.218 -0.043", "H 2.133 -1.182 -1.734", "H 0.941 -1.648 -0.591", "H 2.573 -2.017 -0.334", "H 1.734 -2.810 -1.538", "H -2.245 0.767 -0.969", "H -0.875 0.605 -1.811", "H 0.714 0.091 -3.173", "H -0.497 -0.868 -3.320", "H 2.886 0.921 -2.687", "H 3.001 -0.178 -3.765"], "saddle 2": ["F 0.461 -0.340 2.188", "Si 0.158 0.511 0.715", "N -1.224 1.278 1.395", "Si -1.831 1.100 3.005", "N 1.784 1.077 0.679", "Si 3.061 0.617 1.750", "N -0.123 -1.070 -0.145", "Si -0.384 -2.568 0.788", "O -3.007 -1.331 -1.136", "N 1.952 -1.418 -1.705", "O -0.168 1.431 -0.910", "O 1.675 1.401 -2.821", "O -2.504 1.203 -1.997", "H -1.714 1.964 0.825", "H -0.860 1.514 4.051", "H -3.021 1.986 3.112", "H -2.261 -0.286 3.318", "H 2.051 1.736 -0.049", "H 4.294 1.286 1.258", "H 3.305 -0.849 1.758", "H 2.843 1.042 3.157", "H -0.905 -0.981 -0.808", "H -1.463 -2.413 1.783", "H -0.772 -3.600 -0.202", "H 0.890 -2.964 1.421", "H -3.433 -1.937 -1.762", "H -3.547 -1.383 -0.331", "H 1.840 -2.184 -2.373", "H 0.852 -1.254 -0.878", "H 2.079 -0.547 -2.233", "H 2.807 -1.592 -1.171", "H -1.089 1.372 -1.335", "H 0.514 1.409 -1.642", "H 2.364 2.067 -2.667", "H 1.330 1.597 -3.707", "H -2.796 0.304 -1.701", "H -3.153 1.822 -1.629"], "intermediate 2": ["F 1.749 1.732 -0.887", "Si 1.183 0.310 -0.117", "N 2.679 0.097 0.691", "Si 4.072 1.125 0.592", "N 0.595 -0.317 -1.602", "Si 0.848 0.322 -3.196", "N -0.062 1.400 0.782", "Si -1.501 1.993 -0.175", "O -2.010 -0.066 2.490", "N -2.741 -1.686 -2.100", "O -1.938 -1.930 0.435", "O 0.362 -1.104 3.384", "O 0.494 -1.169 0.781", "H 2.793 -0.734 1.269", "H 5.103 0.528 1.481", "H 4.637 1.212 -0.778", "H 3.796 2.507 1.059", "H 0.153 -1.234 -1.584", "H 0.183 1.631 -3.404", "H 0.252 -0.659 -4.139", "H 2.285 0.482 -3.532", "H -0.458 0.932 1.616", "H -2.263 0.809 -0.591", "H -0.971 2.759 -1.315", "H -2.269 2.853 0.747", "H -2.204 -0.740 1.799", "H -2.856 0.149 2.910", "H 0.446 2.221 1.141", "H -2.026 -2.027 -2.748", "H -2.900 -0.703 -2.332", "H -3.604 -2.187 -2.324", "H -2.066 -2.858 0.686", "H -2.269 -1.847 -0.536", "H 0.928 -0.437 3.802", "H -0.532 -0.692 3.325", "H -0.455 -1.497 0.580", "H 0.569 -1.173 1.790"], "intermediate 3": ["F -0.204 -2.077 0.686", "Si -0.229 -0.717 -0.372", "N 1.287 -1.153 -1.040", "Si 2.219 -2.576 -0.705", "N -0.142 0.384 1.144", "Si 0.333 -0.342 2.741", "N -1.822 -1.099 -0.878", "Si -2.843 -2.352 -0.256", "O -2.467 2.304 -1.342", "N 3.401 1.466 0.521", "O -0.254 0.823 -1.420", "O 1.786 2.324 -1.450", "O -2.688 1.569 1.344", "H 1.664 -0.560 -1.777", "H 3.403 -2.525 -1.602", "H 1.479 -3.832 -0.982", "H 2.702 -2.634 0.697", "H -1.098 0.819 1.257", "H 1.601 -1.071 2.569", "H -0.780 -1.182 3.210", "H 0.522 0.817 3.642", "H -2.241 -0.524 -1.606", "H -2.317 -3.718 -0.505", "H -4.147 -2.225 -0.958", "H -3.085 -2.219 1.203", "H -3.144 2.026 -1.981", "H 0.463 1.191 0.942", "H 3.068 1.774 1.438", "H 3.422 0.444 0.546", "H -2.340 3.254 -1.501", "H 4.370 1.781 0.441", "H -1.069 1.401 -1.413", "H 0.582 1.437 -1.454", "H 2.276 2.245 -2.283", "H 2.426 2.005 -0.718", "H -3.374 0.894 1.460", "H -2.761 1.849 0.405"], "saddle 3": ["F -0.273 -2.000 0.762", "Si -0.274 -0.645 -0.341", "N 1.174 -1.235 -1.058", "Si 1.961 -2.746 -0.758", "N -0.038 0.441 1.185", "Si 0.537 -0.313 2.731", "N -1.918 -0.983 -0.726", "Si -2.932 -2.193 -0.021", "O -2.436 2.452 -1.148", "N 3.449 1.287 0.074", "O -0.241 0.829 -1.368", "O 1.758 2.152 -1.650", "O -2.541 1.714 1.538", "H 1.558 -0.693 -1.830", "H 3.089 -2.834 -1.723", "H 1.080 -3.922 -0.977", "H 2.523 -2.854 0.611", "H -0.970 0.899 1.365", "H 1.749 -1.102 2.456", "H -0.568 -1.096 3.309", "H 0.866 0.831 3.613", "H -2.362 -0.398 -1.431", "H -2.469 -3.581 -0.277", "H -4.274 -2.041 -0.643", "H -3.090 -2.034 1.447", "H -3.172 2.207 -1.732", "H 0.569 1.232 0.937", "H 4.427 1.463 -0.171", "H 3.289 1.706 0.994", "H -2.289 3.398 -1.309", "H 3.338 0.276 0.180", "H -1.021 1.433 -1.318", "H 0.762 1.492 -1.526", "H 2.120 2.005 -2.539", "H 2.498 1.793 -0.936", "H -3.240 1.056 1.675", "H -2.641 2.001 0.603"], "intermediate 4": ["F -1.538 1.702 1.198", "Si -0.100 0.744 1.150", "N 1.498 -0.468 1.126", "Si 1.541 -1.806 2.333", "N 0.507 1.553 2.556", "Si -0.291 2.800 3.447", "N 0.248 1.282 -0.457", "Si -0.568 2.543 -1.310", "O -0.996 -0.683 1.357", "N -1.863 -0.853 -2.874", "O -1.055 -2.442 -0.701", "O 0.791 -0.296 -3.618", "O 1.495 -1.857 -1.473", "H 2.341 0.113 1.202", "H 2.964 -2.165 2.537", "H 0.808 -2.952 1.767", "H 0.956 -1.338 3.603", "H 1.437 1.326 2.900", "H -1.587 2.367 4.031", "H 0.612 3.170 4.570", "H -0.550 4.031 2.655", "H 1.052 0.895 -0.944", "H -1.955 2.178 -1.710", "H 0.201 2.801 -2.555", "H -0.646 3.816 -0.549", "H 1.162 -0.881 -2.913", "H -2.390 -0.025 -2.575", "H -0.927 -0.571 -3.257", "H -1.701 -1.486 -2.058", "H 1.072 -0.694 -4.455", "H -2.400 -1.346 -3.596", "H -1.931 -0.524 1.556", "H -1.394 -3.310 -0.436", "H 0.612 -2.237 -1.241", "H 1.571 -0.902 0.185", "H -1.068 -1.872 0.110", "H 2.095 -2.613 -1.560"], "intermediate 5": ["F 0.693 1.747 0.805", "Si -0.399 0.766 -0.152", "N -0.881 -0.097 1.289", "Si -0.930 0.623 2.875", "N -1.215 2.194 -0.678", "Si -0.770 3.833 -0.346", "N -1.539 -0.385 -1.293", "Si -1.220 -0.372 -3.071", "O -1.055 -3.148 -0.526", "N 1.616 -1.779 1.652", "O 3.047 0.668 1.804", "O 0.894 0.148 -1.047", "O 1.562 -2.520 -1.101", "H 0.662 -1.368 1.586", "H 0.409 0.627 3.514", "H -1.445 2.015 2.868", "H -1.837 -0.214 3.701", "H -2.047 2.100 -1.256", "H 0.601 4.165 -0.811", "H -1.728 4.692 -1.092", "H -0.857 4.198 1.091", "H -1.438 -1.373 -0.974", "H -0.174 -1.371 -3.349", "H -2.486 -0.751 -3.739", "H -0.818 0.986 -3.481", "H -1.590 -0.821 1.168", "H -0.108 -3.093 -0.793", "H -1.458 -3.772 -1.147", "H -2.523 -0.156 -1.107", "H 1.676 -2.423 2.446", "H 2.288 -0.988 1.766", "H 2.283 1.171 1.456", "H 3.749 0.793 1.148", "H 1.748 0.568 -0.866", "H 2.107 -2.823 -1.842", "H 1.373 -1.566 -1.262", "H 1.810 -2.274 0.763"], "saddle 4": ["F -1.917 -0.380 0.964", "Si -0.336 -0.742 0.615", "N -0.437 -0.477 -1.096", "Si -1.947 -0.320 -1.970", "N -0.321 -2.322 1.266", "Si -1.684 -3.241 1.820", "N 2.121 -1.296 0.030", "Si 2.485 -2.702 -0.954", "O 0.389 0.430 1.503", "N -1.373 3.520 -0.351", "O -1.207 2.540 2.267", "O 2.354 2.023 0.643", "O 0.764 2.111 -1.572", "H 0.279 -0.942 -1.653", "H -2.881 -1.451 -1.740", "H -2.628 0.939 -1.591", "H -1.599 -0.276 -3.411", "H 0.577 -2.785 1.385", "H -2.306 -2.681 3.048", "H -1.192 -4.607 2.124", "H -2.743 -3.324 0.783", "H 2.536 -1.328 0.965", "H 3.918 -2.814 -1.327", "H 1.675 -2.588 -2.191", "H 2.085 -3.901 -0.182", "H -2.259 3.207 -0.761", "H 1.192 0.927 1.188", "H -1.328 3.216 0.655", "H -1.317 4.541 -0.411", "H -0.580 3.087 -0.876", "H 2.424 -0.412 -0.388", "H -0.629 1.759 2.085", "H -0.698 3.097 2.876", "H 1.956 2.143 -0.252", "H 3.233 1.647 0.488", "H 0.388 1.202 -1.472", "H 1.009 2.200 -2.506"], "the products' complex": ["F -0.753 -2.256 -0.269", "Si -0.698 -0.609 -0.744", "N -0.527 1.292 -1.350", "Si 0.204 1.599 -2.970", "N -2.063 -0.836 -1.776", "Si -2.930 -2.316 -2.009", "N -0.543 -1.701 2.977", "Si 1.183 -1.953 3.023", "O 0.889 -0.773 -1.309", "N 2.900 0.658 0.091", "O 1.310 2.915 0.442", "O -0.628 2.264 2.206", "O -0.865 -0.032 0.806", "H -1.449 1.738 -1.274", "H 1.667 1.658 -2.792", "H -0.309 2.903 -3.449", "H -0.202 0.524 -3.895", "H -2.445 -0.045 -2.288", "H -4.017 -2.022 -2.981", "H -3.560 -2.837 -0.768", "H -2.092 -3.402 -2.578", "H -0.934 -1.155 3.748", "H 1.542 -2.797 1.860", "H 1.838 -0.627 2.908", "H 1.677 -2.612 4.263", "H 3.748 0.821 -0.461", "H 1.204 -1.689 -1.318", "H 2.235 0.057 -0.445", "H 2.421 1.568 0.292", "H -1.110 -2.546 2.871", "H 3.153 0.196 0.971", "H 1.530 3.855 0.357", "H 0.638 2.843 1.167", "H -1.443 2.783 2.137", "H -0.794 1.443 1.674", "H 0.053 1.800 -0.661", "H -0.828 -0.707 1.544"], "saddle 5": ["F 0.108 -1.034 1.078", "Si 0.889 0.157 -0.051", "N 2.401 -0.644 0.252", "Si 2.667 -2.084 1.158", "N 0.334 1.438 1.023", "Si -0.253 1.193 2.638", "N -0.203 -0.412 -1.279", "Si -1.500 -1.530 -1.122", "O -1.764 2.688 -0.488", "N -1.081 -2.876 2.674", "O 1.645 1.398 -1.151", "O -0.731 1.349 -4.392", "O 0.082 2.826 -2.354", "H 3.236 -0.227 -0.156", "H 4.113 -2.416 1.039", "H 1.895 -3.251 0.654", "H 2.359 -1.957 2.608", "H 0.848 2.313 0.910", "H -1.593 0.557 2.646", "H -0.383 2.540 3.257", "H 0.643 0.389 3.510", "H -0.114 0.019 -2.196", "H -2.519 -1.129 -0.115", "H -1.070 -2.910 -0.769", "H -2.181 -1.599 -2.444", "H -1.993 3.515 -0.038", "H -1.136 2.223 0.124", "H -0.997 -3.803 2.241", "H -0.623 -2.162 2.069", "H -2.076 -2.647 2.789", "H -0.630 -2.891 3.597", "H 0.841 2.170 -1.810", "H 2.273 1.036 -1.794", "H -1.115 1.841 -5.136", "H -1.430 0.734 -4.114", "H -0.696 2.890 -1.715", "H -0.246 2.299 -3.145"], "intermediate 6": ["F 0.103 -1.023 1.080", "Si 0.906 0.170 -0.060", "N 2.402 -0.655 0.266", "Si 2.638 -2.098 1.174", "N 0.341 1.445 1.020", "Si -0.251 1.192 2.631", "N -0.191 -0.410 -1.280", "Si -1.499 -1.512 -1.107", "O -1.736 2.691 -0.496", "N -1.054 -2.888 2.656", "O 1.662 1.393 -1.144", "O -0.749 1.349 -4.372", "O 0.055 2.827 -2.367", "H 3.246 -0.252 -0.139", "H 4.080 -2.452 1.069", "H 1.854 -3.255 0.663", "H 2.320 -1.969 2.621", "H 0.859 2.318 0.915", "H -1.595 0.566 2.636", "H -0.376 2.537 3.257", "H 0.638 0.381 3.504", "H -0.102 0.014 -2.201", "H -2.517 -1.087 -0.108", "H -1.088 -2.892 -0.737", "H -2.182 -1.591 -2.429", "H -1.961 3.524 -0.053", "H -1.110 2.225 0.120", "H -0.802 -3.823 2.312", "H -0.614 -2.160 2.052", "H -2.075 -2.786 2.637", "H -0.722 -2.785 3.623", "H 0.793 2.219 -1.859", "H 2.289 1.027 -1.785", "H -1.102 1.839 -5.132", "H -1.467 0.753 -4.103", "H -0.718 2.883 -1.707", "H -0.276 2.288 -3.156"], "saddle 6": ["F -0.678 -1.951 0.881", "Si 0.335 -0.937 -0.164", "N 1.724 -1.797 0.431", "Si 1.733 -3.199 1.435", "N -0.281 0.486 0.764", "Si -0.891 0.298 2.406", "N -0.624 -1.469 -1.512", "Si -1.983 -2.526 -1.467", "O -2.053 1.548 -0.734", "N 3.307 1.598 0.058", "O 1.320 0.189 -1.169", "O -2.924 3.693 0.517", "O -0.187 2.044 -2.483", "H 2.635 -1.491 0.095", "H 3.152 -3.635 1.557", "H 0.966 -4.342 0.871", "H 1.225 -2.966 2.812", "H 0.365 1.278 0.711", "H -2.268 -0.240 2.391", "H -0.935 1.668 2.984", "H -0.022 -0.534 3.267", "H -0.412 -1.062 -2.421", "H -3.113 -2.024 -0.641", "H -1.665 -3.898 -0.992", "H -2.484 -2.649 -2.865", "H -2.391 2.377 -0.272", "H -1.323 1.048 -0.038", "H 4.217 1.241 -0.255", "H 3.244 2.597 -0.166", "H 2.523 1.063 -0.425", "H 3.234 1.478 1.075", "H 0.418 1.372 -2.068", "H 1.808 -0.270 -1.870", "H -2.355 3.893 1.278", "H -3.806 3.555 0.898", "H -1.461 1.834 -1.505", "H -0.345 1.728 -3.386"]}, "run_times": ["search by a learned potential (OrbMol-v2) plus a model of solvation (37 atoms): 920 s on 32 vCPUs (AMD EPYC).", "convergence of saddles, with the descents to their ends, by B3LYP-D4 in C-PCM water, in PySCF, 9 runs (37 atoms): 824 to 2,092 s each on 16 vCPUs (AMD EPYC, Intel Xeon).", "relaxation of the lowest candidates by B3LYP-D4 in C-PCM water, in PySCF, 9 runs (37 atoms): 72 to 1,145 s each on 16 vCPUs (AMD EPYC, Intel Xeon).", "vibrations by B3LYP-D4 in C-PCM water, in PySCF, 14 runs (37 atoms): 1,210 to 1,871 s each on 32 vCPUs (AMD EPYC, Intel Xeon).", "def2-TZVPD single points in PySCF, in four functionals in SMD water, and in ωB97M-V also in C-PCM and a vacuum, 16 runs (37 atoms): 888 to 1,624 s each on 8 vCPUs (AMD EPYC, Intel Xeon).", "search by a learned potential (OrbMol-v2) plus a model of solvation, 3 runs (16 to 20 atoms): 163 to 461 s each on 16 vCPUs (AMD EPYC, Intel Xeon).", "relaxation of the lowest candidates by B3LYP-D4 in C-PCM water, in PySCF (20 atoms): 279 s on 8 vCPUs (AMD EPYC).", "vibrations by B3LYP-D4 in C-PCM water, in PySCF, 2 runs (16 to 20 atoms): 175 to 279 s each on 16 vCPUs (AMD EPYC).", "relaxation of the lowest candidates by B3LYP-D4 in C-PCM water, in PySCF, 4 runs (3 to 17 atoms): 17 to 262 s each on 4 vCPUs (AMD EPYC, Intel Xeon).", "vibrations by B3LYP-D4 in C-PCM water, in PySCF, 3 runs (3 to 17 atoms): 7 to 412 s each on 4 vCPUs (AMD EPYC).", "search by a learned potential (OrbMol-v2) plus a model of solvation, 2 runs (3 to 7 atoms): 10 to 22 s each on 4 vCPUs (AMD EPYC).", "def2-TZVPD single points in PySCF, in four functionals in SMD water, and in ωB97M-V also in C-PCM and a vacuum, 5 runs (3 to 20 atoms): 18 to 386 s each on 4 vCPUs (AMD EPYC)."]}